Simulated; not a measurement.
{"formula": "RbCdRhBr6", "space_group": "P312", "property": "spin–orbit splittings at the band edges", "method": {"name": "r²SCAN with spin–orbit coupling", "program": "dft", "known_error": "In our tests on 11 semiconductors with no atom heavier than tellurium, r²SCAN's split-off energies were typically 5% under the measured ones (in Carrier and Wei, arXiv:cond-mat/0403409), while its gaps are usually too narrow, and its spin splittings have had only one test against measurement (Sakano et al., arXiv:1205.3005)."}, "notes": ["The bands, and so the gap, were made self-consistent with spin–orbit coupling, with no atom moved.", "Coordinates of k are in the reciprocal axes of the conventional cell.", "The remaining notes are on the crystal's structure and ground state.", "In our tests on compounds of Rh, Ir, Pd, Pt or Au with oxygen or a halogen, the gap in r²SCAN+rVV10 was typically 30 to 50% narrower than HSE06's, which may itself be too wide."], "values": {"r²SCAN_gap_without_the_coupling_eV": 2.01, "r²SCAN_gap_with_the_coupling_eV": 1.97, "valence_top_at": "near k = (0.52, −0.04, 0.04)", "conduction_bottom_at": "near k = (0.65, −0.32, 0.24)", "valence_spin_splitting_meV": 5, "valence_spin_splitting_coefficient_α_eV_Å": "under 0.05", "conduction_spin_splitting_meV": 1}, "structure": {"cell": {"a": 6.809, "c": 7.494}, "sites": [["Rb", "1a", 0, 0, 0], ["Cd", "1d", "1/3", "2/3", 0.5], ["Rh", "1f", "2/3", "1/3", 0.5], ["Br", "6l", 0.3775, 0.0302, 0.6954]], "relaxed_in": "r²SCAN+rVV10", "starting_structure": "a calculated one from the Alexandria database"}, "ground_state": {"method": "r²SCAN+rVV10", "program": "dft", "energy_above_hull_meV_per_atom": 60, "magnetic_order": "none"}, "notes_on_the_results": {"notes": ["Without the coupling, neither edge is a threefold level that lies clear of the other bands, so no split-off energy is given.", "Spins at the valence edge: the band's two branches lie 4.6 meV apart. The edge lies 0.052 Å⁻¹ from M, where time reversal makes them meet, and under 1 meV higher than the band there. Near M they have no splitting that is linear in k, or one with a coefficient under 0.05 eV Å. The fit gives about 0.043, which is too small to be resolved here.", "Spins at the conduction edge: the band's two branches lie 1.1 meV apart. The edge is a valley away from the k-points at which time reversal makes them meet, so it has no linear coefficient."]}, "run_times": {"this_property": ["r²SCAN single point, 2 runs (9 atoms): 8 s (48 k-points) and 18 s (150 k-points) on 4 vCPUs (Intel Xeon).", "r²SCAN single point with band energies, 2 runs (9 atoms, 48 k-points): 21 s (bands at 28 k-points) and 23 s (bands at 35 k-points) on 4 vCPUs (Intel Xeon).", "r²SCAN+SOC single point with band energies (9 atoms, 48 k-points, with a search for the band edges over many further k-points): 33 s on 16 vCPUs (Intel Xeon).", "Together these used 13 vCPU-minutes."]}}